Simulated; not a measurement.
{"formula": "Pd4Pt5Ge4", "space_group": "I4/m", "property": "plasma frequency and Fermi velocity", "method": {"name": "r²SCAN", "program": "The DFT code and BoltzTraP2 26.3.1", "known_error": "In our tests on 28 metals, its plasma frequencies missed the measured ones by 13% in the median and were mostly too high, most of all in the magnets Fe and FeSn, at 1.7 and 2.6 times the measured."}, "notes": ["BoltzTraP2 interpolated the bands from 1076 irreducible k-points. The sums over the Fermi surface are at 300 K, without spin–orbit coupling. The plasma frequency is Drude's, unscreened. All electrons are taken to have one mean free path λ, which isn't calculated. Correlations that make electrons heavier are left out."], "values": {"plasma_frequency_eV": 3.74, "rms_fermi_velocity_1e5_m_per_s": 4.59, "resistivity_times_mean_free_path_1e-16_ohm_m2": 17.8, "lowest_plasma_frequency_eV": 3.51, "highest_plasma_frequency_eV": 4.17, "resistivity_times_mean_free_path_along_best_axis_1e-16_ohm_m2": 15.1, "resistivity_times_mean_free_path_along_worst_axis_1e-16_ohm_m2": 19.5}, "structure": {"cell": {"a": 9.804, "c": 4.093}, "sites": [["Pd", "8h", 0.1025, 0.3902, 0], ["Pt", "2a", 0, 0, 0], ["Pt", "8h", 0.3175, 0.61, 0], ["Ge", "8h", 0.1025, 0.7562, 0]], "relaxed_in": "r²SCAN", "starting_structure": "a calculated one from the Alexandria database"}, "ground_state": {"method": "r²SCAN", "program": "dft", "energy_above_hull_meV_per_atom": 94, "magnetic_order": "none"}, "notes_on_the_results": {"notes": ["The plasma frequency is 3.51 eV in the ab plane and 4.17 along c, with a root mean square of 3.74. On their own k-mesh, these sums have 0.38 states per eV and atom at the Fermi level.", "The resistivity times λ is 19.5 × 10⁻¹⁶ Ω m² in the ab plane and 15.1 along c, with a harmonic mean of 17.8."]}, "run_times": {"this_property": ["r²SCAN single point with band energies, 8 runs (13 atoms, 320 k-points): from 11 s (bands at 56 k-points) to 56 s (bands at 320 k-points) on 16 vCPUs, summing to 3.8 min.", "BoltzTraP2, band interpolation and Boltzmann transport, 4 runs (13 atoms, 6 bands): from 3 s (143 irreducible k-points) to 11 s (1,076 irreducible k-points) on 4 vCPUs (Intel Xeon), summing to 24 s.", "Together these used 62 vCPU-minutes."]}}